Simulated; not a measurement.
{"formula": "NaLi2UCl6", "space_group": "R3", "property": "electric field gradients and quadrupole couplings", "method": {"name": "r²SCAN+U (U = 1 eV on uranium)", "program": "dft", "known_error": "In our tests on 74 crystals, none a known magnet or with a U, 83 quadrupole couplings lay typically 10% from the measured ones, but small ones can be far off, and in four salts with nearly degenerate d orbitals Fe's Mössbauer splittings were mostly 1.6 to 3 times too large."}, "notes": ["The gradients are for atoms at rest. Vzz is the tensor's principal value of largest size. A coupling is the size of eQVzz/h, for the isotope's tabulated quadrupole moment Q (Stone, IAEA, INDC(NDS)-0833, 2021). A site's number counts its element's sites in the structure's order.", "Spin–orbit coupling is left out, which can move the gradients at and beside U. In our tests it moved some heavy elements' by next to nothing, and Bi's in Bi₂Se₃ by over half.", "The gradients are those of the magnetic state, whose order, uneven filling of the orbitals or slight distortion can give a site a gradient or an asymmetry that the structure's symmetry forbids. Where it makes a site's atoms differ, the largest is given. An NQR line leaves out the hyperfine field of that order, which would split it.", "The remaining notes are on the crystal's structure and ground state.", "The ground state's moments on uranium are the spins alone, without the orbital moments that spin–orbit coupling brings. The real moments on uranium, and their order, may be quite different, or they may vanish.", "In our tests on UO₂, CeO₂ and CeF₃, the gap in r²SCAN+U was about 1 to 3 eV too narrow (against the measured gaps in Chen and Kaltsoyannis, J. Phys. Chem. C 126, 11426, 2022; Lukens et al., Chemical Science, 2023; and Itoh et al., Journal of Luminescence, 2009).", "With spin–orbit coupling a gap in r²SCAN+U is usually too narrow, so it needn't be nearer the real one than the gap without.", "r²SCAN+U can choose the wrong magnetic order, or give one to a crystal that really has none."], "caution": "Some of these results are doubtful; see the notes after them.", "structure": {"cell": {"a": 6.747, "c": 18.225}, "sites": [["Na", "3a", 0, 0, 0], ["Li", "3a", 0, 0, 0.2044], ["Li", "3a", 0, 0, 0.7067], ["U", "3a", 0, 0, 0.5043], ["Cl", "9b", 0.0432, 0.3422, 0.7731], ["Cl", "9b", 0.047, 0.7052, 0.2729]], "relaxed_in": "r²SCAN+U (U = 1 eV on uranium)", "starting_structure": "a calculated one from the Alexandria database"}, "values": {"sites": {"Na": {"Vzz_1e21_V_per_m2": 0.199, "asymmetry": 0.0, "isotope": "23Na", "quadrupole_coupling_size_MHz": 0.501, "highest_NQR_line_MHz": 0.251}, "Li1": {"Vzz_1e21_V_per_m2": 0.007, "asymmetry": 0.0, "isotope": "7Li", "quadrupole_coupling_size_MHz": 0.0071, "highest_NQR_line_MHz": 0.0036}, "Li2": {"Vzz_1e21_V_per_m2": 0.025, "asymmetry": 0.0, "isotope": "7Li", "quadrupole_coupling_size_MHz": 0.025, "highest_NQR_line_MHz": 0.012}, "U": {"Vzz_1e21_V_per_m2": null}, "Cl1": {"Vzz_1e21_V_per_m2": -3.07, "asymmetry": 0.92, "Vzz_axis": "at 82° to its shortest bond (to Li)", "isotope": "35Cl", "quadrupole_coupling_size_MHz": 6.07, "highest_NQR_line_MHz": 3.44}, "Cl2": {"Vzz_1e21_V_per_m2": -3.07, "asymmetry": 0.5, "Vzz_axis": "at 79° to its shortest bond (to Li)", "isotope": "35Cl", "quadrupole_coupling_size_MHz": 6.07, "highest_NQR_line_MHz": 3.16}}}, "ground_state": {"method": "r²SCAN+U", "program": "dft", "energy_above_hull_meV_per_atom": 44, "magnetic_order": "ferromagnetic", "kind_of_order_is_decided_in_this_method": false}, "notes_on_the_results": {"notes": ["In 10²¹ V/m², Vzz comes out as +9.64 (asymmetry 0.00) at U. That isn't given as a value, since the f shell may be partly filled, and this calculation can't be relied on for which of its orbitals are filled.", "By Löwdin's projections, Cl1's p orbital along the axis of Vzz holds 1.90 electrons, and the two across it 1.84 each on average; Cl2's p orbital along the axis of Vzz holds 1.90 electrons, and the two across it 1.85 each on average. These counts move charge from anions to cations, so they compare only between sites with like neighbours, and to about 0.03 electron. In our tests an imbalance of under 0.2 electron followed the gradient poorly.", "Where the asymmetry is near 1, Vzz's sign and axis say little.", "The remaining notes are on the crystal's structure and ground state.", "The magnetic order is undecided, since the lowest states are too close to rank with confidence.", "The electrons with a U may settle in several states, and this is the lowest that a search found in this cell."]}, "run_times": {"this_property": ["r²SCAN+U single point with electric field gradients (10 atoms, 196 k-points, spin-polarised): 35 s on 16 vCPUs (Intel Xeon).", "r²SCAN+U single point (10 atoms, 196 k-points, spin-polarised): 33 s on 16 vCPUs (Intel Xeon).", "Together these used 18 vCPU-minutes."]}}